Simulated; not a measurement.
{"formula": "Ti2Co2Ag", "space_group": "P4/mbm", "property": "orbital make-up of the electronic states", "method": {"name": "r²SCAN, with Löwdin's projections of the states", "program": "our DFT code", "known_error": "In our tests on 61 crystals, our DFT code and VASP agreed within 0.05 eV on a centre and 1 point on a share nine times in ten, but another choice of orbitals often changes a share by 10 to 60% of itself, and typically moves a centre by 0.1 eV, or by 0.3 for an early metal's d and 0.7 for a metal's p."}, "notes": ["Our DFT code projects the states on free atoms' orbitals, made orthogonal by Löwdin's method, and our own script averages over energy, so counts and shares are approximate.", "A shell's centre is the mean energy of the middle 80% of its filled states, over all its element's atoms, and its marks are the means around their 10% and 90% points. Its count includes its share of the bonds, so a formally empty shell has one too.", "Energies are from the Fermi level, and states are counted down to −12 eV, or −17 for Ti 3d. A shell may have gaps between its marks, so its centre is a mean and needn't be a level. Weight in a distant band can pull a mark far out, and the centre too.", "Densities of states are of both spins, and are converged to about 5%, except beside narrow peaks and in dips. Those at the Fermi level are averaged over about 0.1 eV, so beside a steep edge they take in its tail.", "The rest of the states lies in shells that aren't named, such as most elements' outer s, or in no orbital, as between the atoms. Most metals' empty p shells aren't projected on, so their neighbours' counts and shares take in part of that weight.", "The remaining notes are on the crystal's structure and ground state.", "r²SCAN puts the magnetic metals Cr, Fe and Co too low in energy beside many of their compounds, so one that has been made can seem unstable, most of all where that element is among its competing phases."], "caution": "The crystal's structure or ground state is in some doubt; see the notes after the results.", "structure": {"cell": {"a": 6.944, "c": 2.876}, "sites": [["Ti", "4g", 0.1593, 0.6593, 0], ["Co", "4h", 0.3658, 0.8658, 0.5], ["Ag", "2b", 0, 0, 0.5]], "relaxed_in": "r²SCAN", "starting_structure": "a calculated one from the Alexandria database"}, "values": {"filled_shells": {"Ti 3d": {"electrons_per_atom": 3.0, "centre_eV": -1.97, "lower_mark_eV": -4.3, "upper_mark_eV": -0.4}, "Co 3d": {"electrons_per_atom": 7.9, "centre_eV": -1.85, "lower_mark_eV": -3.2, "upper_mark_eV": -0.8}, "Ag 4d": {"electrons_per_atom": 9.7, "centre_eV": -5.26, "lower_mark_eV": -5.9, "upper_mark_eV": -3.6}}, "states_at_the_fermi_level_per_eV_per_atom": 0.55, "mean_states_per_eV_per_atom_in_ranges_from_the_fermi_level": {"−1.5 to 0 eV": 1.22, "−0.3 to 0 eV": 0.67, "0 to 0.3 eV": 0.51, "0 to 1.5 eV": 0.8}, "shares_at_the_fermi_level_percent": {"Ti 3d": 50, "Co 3d": 29, "Ag 4d": 1, "the rest": 20}, "states_at_the_fermi_level_per_eV_per_atom_of_its_element": {"Ti 3d": 0.69, "Co 3d": 0.4, "Ag 4d": 0.037}}, "ground_state": {"method": "r²SCAN", "program": "our DFT code", "energy_above_hull_meV_per_atom": 194, "magnetic_order": "antiferromagnetic"}, "notes_on_the_results": {"notes": ["Within 1.5 eV of the Fermi level the density of states, per eV and atom and averaged over about 0.1 eV, is highest (2.20) at the lower end of that range. Within 1.5 eV of the Fermi level it is lowest (0.51) at +0.25 eV.", "The remaining notes are on the crystal's structure and ground state.", "DFT often gives a metal weak moments that the real one lacks, so this one's may not be real."]}, "run_times": {"this_property": ["Our DFT code, r²SCAN single point with density of states (10 atoms, 300 k-points, 2,300-point k-mesh for the density of states, spin-polarised): 2.2 min on 16 vCPUs (Intel Xeon)."]}}